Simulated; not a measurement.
{"formula": "Bi3CoO7", "space_group": "Ama2", "property": "refractive index and optical absorption", "method": {"name": "r²SCAN+U by independent particles, moved to HSE06's gap, without excitons, local fields, phonons or spin–orbit coupling", "program": "dft"}, "notes": ["The onsets share the error of HSE06's gap. In our tests on eight compounds of Cr, Fe, Co or Ni without moments, HSE06's gap was always wider than the measured one, by 0.5 to 2.3 eV, about as much as it lay above plain r²SCAN's.", "Coordinates of k are in the reciprocal axes of the conventional cell.", "The remaining notes are on the crystal's structure and ground state.", "In a compound of low-spin Fe, Co or Ni without moments, the gap in r²SCAN+U can be too wide as well as too narrow."], "caution": "Some of these results are doubtful; see the notes after them.", "structure": {"cell": {"a": 7.413, "b": 10.132, "c": 7.723}, "sites": [["Bi", "4a", 0, 0, 0], ["Bi", "4b", 0.25, 0.2004, 0.3363], ["Bi", "4b", 0.25, 0.2466, 0.7947], ["Co", "4a", 0, 0, 0.5805], ["O", "4b", 0.25, 0.067, 0.5838], ["O", "4b", 0.25, 0.1338, 0.0168], ["O", "4b", 0.25, 0.3429, 0.555], ["O", "8c", 0.028, 0.3734, 0.2616], ["O", "8c", 0.0433, 0.3724, 0.8919]], "relaxed_in": "r²SCAN+U (U = 2.3 eV on Co)", "starting_structure": "a calculated one from the Alexandria database"}, "values": {"refractive_index_at_long_wavelengths": 2.73, "electronic_permittivity": 7.43, "refractive_index_at_589_nm": 2.47, "refractive_index_at_589_nm_by_polarisation": {"along a": 2.17, "along b": 2.86, "along c": 2.36}, "birefringence_at_long_wavelengths": 0.177, "birefringence_at_589_nm": 0.68, "abbe_number": null, "onset_of_direct_absorption_at_1_per_μm_eV": 1.41, "onset_above_band_gap_eV": 0.05, "onset_of_direct_absorption_at_10_per_μm_eV": 1.69, "direct_absorption_at_589_nm_per_μm": 7.3, "efficiency_of_an_ideal_solar_cell_0.5_μm_thick_by_direct_absorption_percent": 31.6}, "ground_state": {"method": "r²SCAN+U", "program": "dft", "energy_above_hull_meV_per_atom": 86, "magnetic_order": "none"}, "notes_on_the_results": {"notes": ["The shift to HSE06's gap, of 0.70 eV, is probably set by d or f levels. It would then be false for the other transitions, and this spectrum far from the real one.", "Every transition is moved up by 0.70 eV, which makes the least direct gap 1.36 eV, as in HSE06. That is also its band gap.", "The transition across r²SCAN+U's least direct gap, at the zone-boundary point k = (0.5, 0.5, 0.5), is weak: its Kane energy 2|p|²/m is 0.06 eV, as a mean over polarisations (0.00 along a, 0.01 along b and 0.17 along c). No transition at that point up to 3.0 eV higher has a mean Kane energy of 1 eV.", "Some polarisation reaches 1 per μm at 1.37 eV, and at 1.56 eV all of them do, a spread of 0.19 eV. By axis, it is first reached at 1.56 eV along a, 1.53 eV along b and 1.37 eV along c.", "Up to 8 eV, the mean ε₂, smoothed by 0.1 eV, has peaks of 5.4 at 1.8 eV, 5.2 at 3.6 eV, 6.9 at 6.5 eV and 7.9 at 7.5 eV.", "Light of 589 nm lies above the direct gap, so the index there is the real part of a complex one, which we haven't tested and which can change fast with the wavelength. The mean index rises by 0.4849 from 656 to 486 nm, for an Abbe number of 3.0, which doesn't count, since the crystal absorbs at or near those wavelengths.", "Sunlight (AM1.5G) offers 34.2 mA/cm² above the band gap of 1.36 eV, of which a film 500 nm thick on a mirror, with no reflection at its front, absorbs 32.2. With only the radiative loss of a perfect absorber with that gap, a film's efficiency would be 31.6%. That is as uncertain as the absorption near the edge.", "The shift exceeds the gap that it corrects, so the strength of the absorption near the edge is uncertain. If p, d or f levels of Bi form a band edge, spin–orbit coupling mixes them, which can brighten a weak or forbidden transition, though not one that parity forbids, and can shrink the spread between polarisations.", "If this gap lies between the filled and the empty d levels of Co, HSE06 may overstate it, since in pyrite it sets such levels over 1 eV farther apart than GW does (Zhang and Jiang, 2021, Front. Chem. 9, 747972). The onsets would then be too high, and the index too low.", "The remaining notes are on the crystal's structure and ground state.", "The crystal's relaxation moved far from the starting structure.", "The crystal's relaxation began in space group C222_1 with 22 atoms in the primitive cell, and didn't keep that symmetry."], "on_the_method": {"known_error": "In our test on pyrite, in which so large a shift was set by d levels, this method put the edge of absorption over 1 eV too high."}}, "run_times": {"this_property": ["HSE06 single point with band energies (22 atoms, 60 k-points, bands at 9 k-points): 49 s on 32 vCPUs (AMD EPYC).", "r²SCAN+U single point with independent-particle optics (22 atoms, 144 k-points, 36-point k-mesh for the optics, 178 bands, k·p interpolation between the k-points): 53 s on 16 vCPUs (AMD EPYC).", "r²SCAN+U single point with independent-particle optics (22 atoms, 144 k-points, 1 k-point for the optics, 39 empty bands): 67 s on 16 vCPUs (AMD EPYC).", "Together these used 58 vCPU-minutes."]}}